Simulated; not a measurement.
{"material": "amorphous SiO₂/largely crystalline HfO₂ with an oxide layer of 75% Na and 25% Ga", "family": "dipole layers between amorphous silica and largely crystalline hafnia", "design": {"dopant": "Ga", "codopant": "Na", "share": 75}, "added_cations_1e14_per_cm2": {"Ga": 1.81, "Na": 5.44}, "method": "Learned potentials made this structure. NEP89 quenched the two films, and PET-MAD relaxed them, and then, with every mass set to 25 u, melted the middle of the stack at 5000 K, held it at 3200 K for 4.5 ps, cooled it to 1400 K in 9 ps and then to 100 K, and relaxed it. r²SCAN at 500 eV (PAW, Γ point, dipole correction) then relaxed it for up to 12 steps, towards 0.12 eV/Å. Atoms tagged 0 stayed where the potentials put them, and those tagged 2 moved as one body. The undoped stacks' and crystalline oxides' values were calculated beforehand in the DFT code, with the same PAW files. A threshold shift is the vacuum step of a blank, which is the same stack with a layer of HfO₂, less this stack's.", "check_against_measurements": "This method missed its check: for six elements, differences between mean shifts were 0.32 V off, where 0.25 was allowed and predicting no change gives 0.44. That supports a large change's direction, and not its size. The other quantities are unchecked. No measured shift was compared for Ga. No measured shift was compared for Na.", "limits": "There is no silicon channel, gate metal or fixed charge, and the layer was put at the interface by hand. The potentials have no explicit long-range electrostatics. PET-MAD's energies favour large dipoles more than r²SCAN's do, so it probably exaggerates differences between layers. The slab's free faces can set its gap. The melt's height is fixed by an assumed volume for each oxide, which the added thickness mostly repeats.", "note": "This is one small glass. Its step scatters from glass to glass by 0.6 to 1.2 V, depending on the layer, so only the mean of many is a prediction. A state's shares are as the DFT code divides it among the atoms, and another division would give other shares.", "zero_of_the_shifts": "The blank only adds HfO₂ to HfO₂, which should shift nothing, yet its vacuum step lies 0.26 ± 0.05 V from that of the stack with no layer, for an unknown cause. So the zero of these shifts is unsure by about that much, and those from the blank were mostly more negative than the measured ones.", "threshold_shift_of_all_cells_V": {"mean": -1.174, "standard_error": 0.081, "cells": 125, "mean_from_the_stack_with_no_layer": -0.91}, "r2SCAN": {"vacuum_step_hafnia_less_silica_eV": -0.679, "slab_gap_eV": 4.097, "highest_filled_state_shares": {"Si": 0.0, "O": 0.94, "Hf": 0.04, "Ga": 0.0, "Na": 0.01}, "lowest_empty_state_shares": {"Si": 0.01, "O": 0.44, "Hf": 0.52, "Ga": 0.01, "Na": 0.02}, "threshold_shift_V": -1.186, "largest_force_left_eV_per_angstrom": 0.406, "dopants": {"Ga": {"effective_coordination_number": 3.96, "oxygen_bond_angstrom": 1.842, "share_of_its_oxygens_on_Si": 0.62, "share_of_its_oxygens_on_Hf": 0.38}, "Na": {"effective_coordination_number": 4.32, "oxygen_bond_angstrom": 2.39, "share_of_its_oxygens_on_Si": 0.7, "share_of_its_oxygens_on_Hf": 0.57}}, "Si_O_Si_bridges": 42, "oxygens_on_one_Si": 12, "O_O_bonds": 0}, "structure_from_the_learned_potentials": {"cell_angstrom": [10.5, 10.5, 28.0], "elements": "Si O O O O Si O Si O O O O O O O O Si O O O O Si Si O Si Si Si Si O O O O O O O O O Si O O O Si Si O O O Si O Si Si Si Si O O Si O O O O O O O Si Si O O Si Si O Si O O O O O O O Hf O O O O O O Hf Hf Hf Hf Hf Hf Hf O O Hf Hf Hf Hf Hf Hf Hf Hf Hf Hf O O O O O Hf O O O Hf O O Hf O O O O O O O O O O O O O Hf O O Hf O O O O O Hf O O O O O O Ga O O Na Na O Na Na Na O Na O Ga", "tags": "00000110011001011111111110001000100000011011111001110100100101001111111022111212111212111222212111111221221221112122111222122212221122221112211211111111111111", "positions_angstrom": [[9.438, 1.567, 7.274], [3.667, 6.087, 7.434], [10.252, 8.343, 5.654], [7.912, 2.169, 7.427], [0.241, 3.894, 8.555], [10.396, 8.658, 12.048], [8.048, 1.22, 13.026], [0.986, 3.529, 7.182], [6.335, 0.138, 7.189], [7.153, 5.238, 11.024], [4.941, 9.517, 12.214], [3.45, 8.221, 8.957], [4.907, 9.695, 5.297], [1.454, 1.6, 11.133], [9.073, 8.654, 8.153], [4.524, 5.586, 15.018], [2.916, 5.18, 14.656], [7.231, 0.132, 10.811], [1.256, 5.728, 10.365], [5.244, 7.978, 14.314], [3.272, 7.478, 12.366], [6.482, 6.649, 10.592], [7.848, 2.594, 13.929], [0.298, 7.259, 12.722], [10.464, 5.123, 9.605], [6.342, 1.71, 7.544], [2.511, 9.424, 8.367], [1.383, 8.343, 5.857], [1.109, 9.704, 12.312], [2.467, 2.821, 7.304], [5.47, 8.047, 7.237], [5.261, 2.635, 6.728], [7.503, 2.702, 10.764], [9.355, 0.16, 6.494], [1.267, 4.969, 6.508], [10.402, 2.577, 6.418], [9.43, 6.233, 8.894], [3.481, 10.419, 5.709], [10.253, 1.352, 8.668], [1.651, 10.241, 9.454], [5.392, 6.492, 9.411], [2.72, 5.62, 6.187], [4.745, 0.475, 12.905], [9.63, 4.333, 10.79], [5.832, 1.732, 9.106], [5.854, 7.092, 12.009], [1.601, 0.756, 12.62], [7.583, 8.795, 5.908], [6.082, 9.27, 6.373], [6.39, 1.524, 10.599], [4.712, 8.013, 12.762], [9.088, 7.722, 9.43], [2.229, 6.995, 5.423], [9.76, 0.533, 10.921], [9.071, 9.065, 6.565], [2.196, 9.582, 5.138], [0.714, 1.445, 13.726], [1.453, 8.596, 7.463], [3.56, 4.339, 5.521], [7.633, 7.679, 10.139], [3.37, 10.364, 7.349], [10.172, 8.324, 10.465], [4.518, 7.212, 8.246], [3.714, 2.834, 6.208], [6.368, 3.151, 14.299], [8.417, 3.846, 12.961], [8.49, 0.222, 11.831], [8.155, 4.029, 11.352], [3.164, 0.751, 13.054], [0.552, 0.827, 9.98], [5.296, 1.562, 11.791], [3.457, 1.497, 5.278], [0.178, 9.745, 20.835], [3.682, 1.971, 21.043], [8.938, 8.082, 15.426], [8.815, 8.875, 18.811], [5.424, 5.908, 19.133], [7.181, 0.498, 22.424], [10.269, 6.414, 17.128], [7.177, 9.744, 20.837], [2.196, 5.101, 13.18], [2.357, 0.526, 18.525], [4.355, 9.434, 16.644], [5.429, 6.905, 22.855], [5.208, 7.445, 16.278], [3.68, 0.497, 22.422], [8.606, 2.376, 17.218], [6.872, 4.695, 18.738], [8.411, 7.429, 17.149], [1.929, 8.336, 21.32], [8.93, 3.089, 21.339], [8.928, 4.463, 22.808], [1.93, 1.648, 22.859], [6.918, 9.887, 18.662], [5.43, 8.335, 21.319], [0.499, 10.092, 18.609], [10.268, 4.849, 18.601], [5.041, 3.616, 15.807], [3.735, 9.393, 18.622], [3.558, 5.286, 18.96], [3.815, 2.154, 18.526], [7.178, 5.755, 22.434], [3.679, 5.756, 22.433], [9.855, 0.88, 17.706], [8.928, 6.904, 22.854], [5.428, 9.71, 22.786], [8.518, 5.883, 18.746], [1.927, 4.463, 22.808], [5.43, 3.087, 21.34], [0.855, 9.086, 16.935], [6.74, 8.695, 17.005], [1.914, 8.493, 19.182], [0.179, 5.754, 22.432], [5.486, 8.558, 19.258], [3.677, 4.495, 20.854], [0.18, 0.498, 22.422], [3.653, 7.166, 17.618], [5.406, 3.158, 19.327], [6.795, 6.228, 16.558], [0.178, 4.496, 20.853], [5.429, 4.463, 22.808], [7.18, 4.497, 20.853], [1.608, 5.848, 18.757], [0.18, 1.973, 21.044], [8.932, 9.708, 22.787], [1.928, 6.904, 22.853], [4.386, 1.838, 16.543], [3.679, 7.219, 21.038], [0.178, 7.218, 21.036], [8.93, 8.334, 21.32], [7.091, 0.745, 17.091], [8.736, 3.298, 19.151], [1.931, 3.087, 21.339], [8.93, 1.647, 22.861], [7.179, 7.218, 21.036], [7.181, 1.973, 21.045], [6.829, 3.555, 17.04], [2.027, 6.231, 15.535], [1.581, 7.246, 17.252], [5.432, 1.648, 22.862], [1.93, 9.71, 22.788], [2.265, 3.279, 19.245], [8.764, 2.34, 15.201], [3.674, 9.744, 20.834], [5.052, 0.489, 18.822], [5.437, 0.384, 16.164], [3.983, 4.131, 17.468], [5.564, 0.429, 14.307], [7.327, 9.206, 14.331], [0.728, 3.459, 12.437], [10.211, 3.659, 17.064], [6.576, 5.635, 13.81], [10.137, 10.202, 15.269], [10.334, 6.443, 14.745], [3.078, 3.615, 15.026], [1.203, 2.542, 15.674], [8.953, 9.319, 12.577], [1.829, 6.443, 11.992]]}, "structure_after_r2SCAN": {"cell_angstrom": [10.5, 10.5, 28.0], "elements": "Si O O O O Si O Si O O O O O O O O Si O O O O Si Si O Si Si Si Si O O O O O O O O O Si O O O Si Si O O O Si O Si Si Si Si O O Si O O O O O O O Si Si O O Si Si O Si O O O O O O O Hf O O O O O O Hf Hf Hf Hf Hf Hf Hf O O Hf Hf Hf Hf Hf Hf Hf Hf Hf Hf O O O O O Hf O O O Hf O O Hf O O O O O O O O O O O O O Hf O O Hf O O O O O Hf O O O O O O Ga O O Na Na O Na Na Na O Na O Ga", "tags": "00000110011001011111111110001000100000011011111001110100100101001111111022111212111212111222212111111221221221112122111222122212221122221112211211111111111111", "positions_angstrom": [[9.438, 1.567, 7.274], [3.667, 6.087, 7.434], [10.252, 8.343, 5.654], [7.912, 2.169, 7.427], [0.241, 3.894, 8.555], [10.263, 8.605, 12.062], [7.826, 1.153, 12.842], [0.986, 3.529, 7.182], [6.335, 0.138, 7.189], [7.092, 5.21, 10.99], [4.757, 9.454, 12.037], [3.45, 8.221, 8.957], [4.907, 9.695, 5.297], [1.31, 1.541, 11.164], [9.073, 8.654, 8.153], [4.081, 5.457, 14.91], [2.528, 5.003, 14.482], [7.118, 0.064, 10.657], [1.187, 5.729, 10.27], [4.832, 7.862, 14.152], [3.088, 7.455, 12.05], [6.442, 6.623, 10.565], [7.54, 2.485, 13.78], [0.118, 7.193, 12.72], [10.399, 5.094, 9.589], [6.342, 1.71, 7.544], [2.511, 9.424, 8.367], [1.383, 8.343, 5.857], [0.966, 9.645, 12.361], [2.467, 2.821, 7.304], [5.47, 8.047, 7.237], [5.261, 2.635, 6.728], [7.406, 2.667, 10.684], [9.355, 0.16, 6.494], [1.267, 4.969, 6.508], [10.402, 2.577, 6.418], [9.43, 6.233, 8.894], [3.481, 10.419, 5.709], [10.253, 1.352, 8.668], [1.635, 10.223, 9.455], [5.394, 6.445, 9.357], [2.72, 5.62, 6.187], [4.588, 0.388, 12.771], [9.546, 4.293, 10.762], [5.74, 1.735, 9.055], [5.737, 7.081, 11.93], [1.454, 0.695, 12.642], [7.583, 8.795, 5.908], [6.082, 9.27, 6.373], [6.295, 1.479, 10.536], [4.488, 7.948, 12.573], [9.059, 7.706, 9.422], [2.229, 6.995, 5.423], [9.648, 0.42, 10.849], [9.071, 9.065, 6.565], [2.196, 9.582, 5.138], [0.541, 1.382, 13.729], [1.453, 8.596, 7.463], [3.56, 4.339, 5.521], [7.604, 7.651, 10.126], [3.37, 10.364, 7.349], [10.128, 8.304, 10.465], [4.518, 7.212, 8.246], [3.714, 2.834, 6.208], [6.049, 3.052, 14.06], [8.267, 3.746, 12.919], [8.344, 0.127, 11.719], [8.061, 3.98, 11.311], [3.026, 0.694, 13.013], [0.484, 0.757, 9.982], [5.158, 1.483, 11.679], [3.457, 1.497, 5.278], [-0.431, 9.471, 20.56], [3.074, 1.697, 20.768], [7.959, 7.009, 14.978], [8.275, 8.618, 18.604], [4.771, 5.644, 19.072], [6.572, 0.225, 22.149], [9.704, 6.16, 16.919], [6.568, 9.471, 20.562], [1.967, 5.025, 12.96], [1.771, 0.262, 18.18], [3.878, 9.252, 16.406], [4.82, 6.632, 22.58], [4.674, 7.271, 16.098], [3.072, 0.223, 22.148], [8.079, 2.163, 17.071], [6.226, 4.515, 18.492], [7.818, 7.039, 16.916], [1.32, 8.062, 21.045], [8.321, 2.815, 21.064], [8.319, 4.189, 22.534], [1.322, 1.375, 22.584], [6.385, 9.604, 18.428], [4.821, 8.062, 21.044], [-0.13, 9.787, 18.35], [9.714, 4.625, 18.408], [4.622, 3.419, 15.567], [3.154, 9.16, 18.361], [2.962, 5.006, 18.699], [3.261, 1.881, 18.237], [6.57, 5.482, 22.159], [3.07, 5.482, 22.158], [9.324, 0.646, 17.468], [8.32, 6.631, 22.58], [4.819, 9.436, 22.512], [7.942, 5.636, 18.539], [1.318, 4.189, 22.533], [4.822, 2.814, 21.065], [0.117, 8.792, 16.631], [6.324, 8.494, 16.675], [1.303, 8.249, 18.886], [-0.43, 5.481, 22.158], [4.923, 8.293, 18.939], [3.068, 4.222, 20.579], [-0.429, 0.225, 22.148], [3.072, 7.002, 17.362], [4.821, 2.909, 19.049], [6.061, 5.938, 16.733], [-0.431, 4.223, 20.578], [4.82, 4.19, 22.533], [6.571, 4.224, 20.578], [1.038, 5.633, 18.533], [-0.429, 1.7, 20.769], [8.323, 9.434, 22.513], [1.319, 6.631, 22.578], [3.928, 1.623, 16.262], [3.071, 6.945, 20.763], [-0.43, 6.945, 20.761], [8.321, 8.061, 21.045], [6.59, 0.547, 16.982], [8.164, 3.061, 18.932], [1.322, 2.814, 21.064], [8.322, 1.374, 22.586], [6.57, 6.945, 20.762], [6.572, 1.7, 20.77], [6.328, 3.321, 16.798], [1.494, 5.904, 15.364], [0.989, 7.013, 17.014], [4.823, 1.374, 22.587], [1.322, 9.436, 22.513], [1.699, 3.026, 18.938], [8.365, 2.086, 15.072], [3.066, 9.47, 20.56], [4.471, 0.241, 18.585], [5.014, 0.17, 15.97], [3.474, 3.906, 17.188], [5.412, 0.284, 14.162], [7.0, 8.879, 14.111], [0.587, 3.353, 12.427], [9.715, 3.426, 16.9], [6.45, 5.664, 13.86], [9.808, 10.561, 15.092], [9.813, 5.932, 14.464], [2.691, 3.413, 14.718], [0.922, 2.473, 15.724], [8.797, 9.26, 12.542], [1.635, 6.433, 11.888]]}, "run_times": ["melt and quench of 2 cells with the learned potential PET-MAD, 64 runs (158 atoms): 2,685 to 6,241 s each on 4 vCPUs (AMD EPYC, Intel Xeon).", "r²SCAN relaxation, 125 runs (158 atoms): 138 to 780 s each on 16 vCPUs (AMD EPYC, Intel Xeon).", "HSE06 single point, 4 runs (158 atoms): 514 to 1,085 s each on 16 vCPUs (AMD EPYC, Intel Xeon)."]}